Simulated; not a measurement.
{"film": "amorphous InGaZnO₄ (cooled at 3 K/ps)", "defect": "one N in place of an O", "series": "N atoms in place of O in amorphous InGaZnO₄ (cooled at 3 K/ps), from site to site", "method": "Plane-wave PAW DFT in our DFT code, at the one k-point (¼, ¼, ¼) and at the film's own fixed lattice. r²SCAN found the structures, with the middle of a smooth cutoff at 330 eV in the searches and then at 540 eV. HSE06, DD-PBE0 and HISS are single points at those structures, at 510 eV. DD-PBE0 has 1/ε∞ = 0.275 of exact exchange, by the film's calculated ε∞, and HISS is a double range-separated hybrid. An even number of electrons was relaxed without spin, and then tested for a lower magnetic state in r²SCAN, but not in the hybrids. \"HSE06, relaxed\" is no single point, but has each structure converged again in HSE06. At each charge DFT relaxed starting structures about the site. Where a first round of those gave a form of the wanted sort, with an even number of electrons, a learned potential proposed more. The lowest form of that sort was taken, which needn't be the lowest in the cell. Where hops were searched, it then settled, step by step, into any lower minimum that it reaches with its charge kept, either over less than 0.2 eV or, if that minimum is no hop away, by a way no higher than its lowest hop. The film wasn't annealed about it. At −1 it's the ion N³⁻ at the chosen O's site, or within 2.5 Å of it. At 0 that N has one hole, and at +1 it's bonded to a neighbouring O, wherever the two then lie. A lone N with two holes, or one that is bonded to several O, wasn't searched. A single hole counts as trapped if two atoms have at least 0.45 of its spin in r²SCAN, by Hirshfeld's moments. r²SCAN tends to spread a hole, and to distort the film too little about it. It may find none where a hybrid would, and the hybrids' single points may bind one too weakly. That, or a missed form, would make the correlation energy U too low. A formation energy has the Fermi level at the same method's conduction edge, counts N from ½N₂ and O from ½O₂ at rest, and has Kumagai and Oba's correction for a charge's images. A level (q/q′) is the Fermi level at which those charges' lowest forms tie. Unless they say otherwise, levels are counted from the same method's conduction edge in the perfect cell, with its atoms at rest, so a positive one is in the band. The valence edge is that cell's highest filled level, and a level under it means that the holes would rather be in the band. Two charges' forms may lie at different places, and what is calculated from both then includes the energy of that move. The edges are from a 2×2×2 mesh through Γ. Electrons that spread over more than a quarter of the atoms are the band's, and give no value. Atoms' charges and spins, lengths and harmonic wavenumbers are r²SCAN's, the last with all but the defect's own atoms held. A free energy adds the ideal gases, those atoms' modes and an O₂'s spin states, less the chosen O's three modes for each O of the film that those atoms include or replace, and no other change in the film's vibrations or edges. To see whether the glass itself had relaxed, each of r²SCAN's forms was undone and relaxed, which can miss a gain. A form one hop away wasn't, and may include one. It's the end of a hop that was recorded, and others may end lower. In, Ga and Zn count as bonded to O, F or N within 2.65, 2.35 and 2.5 Å, and to Cl within 0.35 more. Two anions are bonded within 2.1 Å, or 2.3 with Cl. A metal's count of O leaves out an added O₂. Its bond to O is broken or made if it passes that length by 0.15 Å on both sides. Coordinates are in Å from the middle of the defect's anions, or from the O that has most of a lone hole, as are a form's distances to the chosen site and to other forms. The film's change leaves out any atom that is added or taken out, with its bonds.", "film's_making": "The film is modelled by 8 cubic, periodic and stoichiometric cells of 168 atoms, with no surface and no hydrogen of their own. A learned potential cooled each from a melt, at 3 K/ps from 1,900 to 700 K, at no pressure. r²SCAN relaxed the cells to zero pressure, though a cube keeps a shear stress of about 1 GPa, and aged them: it put a vacancy (neutral, and +2) or a proton at each O, or a hydride beside each metal atom, relaxed, undid that and relaxed again, and kept any form that was over 0.04 eV lower with no O–O or metal–metal bond. A wider search can still find lower ones. A sputtered or ALD film isn't made so, and its structure may differ.", "known_errors": "At 30 sites of ten such defects in three compositions, r²SCAN's search was repeated with up to twice the starts and other random shakes. Of their 55 forms, 51 kept their energy within 0.05 eV. The other four differed by 0.3 to 0.5 eV (20 to 35% of r²SCAN's mean gap), two each way, so a search can miss a lower form. In cells four times as large, relaxed again in r²SCAN at the lower cutoff and with no new search, 55 formation energies moved by 0.13 eV, and 39 levels by 0.12 (root mean squares; both about 9% of that gap). Those of charged added O, of two holes and of two trapped electrons moved by up to 0.5. At the same structures, 16 r²SCAN levels differed in VASP by 0.04 eV, and 47 formation energies by 0.08 (root mean squares; 3 and 6% of that gap). From each method's conduction edge, 27 two-electron levels of added O, and of N, F or Cl in an O's place, lay on average 0.60 eV higher in r²SCAN than in the RPA with G₀W₀'s edge, and 0.42 higher in HSE06 (20 and 14% of G₀W₀'s gap). DD-PBE0's and HISS's differed from the RPA's by 2 and 4% of it (root mean squares).", "lab_check": "No energy or level of this defect in an amorphous film was compared with a measurement, so those and their trends with composition are unchecked. In crystals, the enthalpies of making Zn₃N₂, GaN and InN from their metals' oxides and N₂, with O₂ given off, were compared with measured ones, at 298 K and with r²SCAN's harmonic modes. HSE06's were 8% too low (0.39 eV for each N; a root mean square), which misses our bar of 0.2 eV, DD-PBE0's 8%, r²SCAN's 6% and HISS's 3%. HSE06's changes between metals were off by 22% of the measured changes, within our bar of 50%. In crystalline ZnO, the (0/−1) level's depth under the conduction edge was compared with a measured optical threshold. HSE06's was 45% too shallow (0.95 eV), which misses our bar of 0.3 eV, r²SCAN's 72%, DD-PBE0's 30% and HISS's 27%, though a threshold can overstate a level's depth. There HSE06 puts most of the neutral form's hole on N, as is observed. The level's change between oxides is unchecked. HSE06's gap of amorphous InGaZnO₄ is 21% under measured ones, and DD-PBE0's and HISS's are 8 to 9% over.", "cell": {"atoms": "In24 Ga24 Zn24 O96", "side_Å": 12.9, "film's_density_g/cm³": 5.88}, "site": "cell 6, site 148 (InGaZn), an O that was chosen at random, apart from its cell's others", "that_O_in_the_perfect_film": {"its_metals_(and_how_many_O_each_has)": "Ga at 1.82 Å (4 O), Zn at 1.91 Å (4 O), In at 2.07 Å (6 O)", "Bader_charge_e": -1.29, "electron's_potential_energy_over_the_mean_at_O_eV": -0.14, "atoms_within_3.5_Å_of_it_xyz": "O 0.00 0.00 0.00; Ga -0.86 -0.06 -1.60; Zn -0.69 1.09 1.41; In 1.24 -1.57 0.55; O -0.58 -2.80 0.55; O -1.08 1.63 -2.25; O -0.54 2.91 0.60; O 0.26 -0.75 -2.92; O -2.50 -0.94 -1.67; O 2.00 -2.20 -1.40; O 3.09 -0.35 1.15; O 0.51 -1.81 2.77; O 2.29 2.45 -0.28; O 0.01 1.07 3.21; O -2.52 0.90 2.15; Ga -0.79 3.11 -1.26"}, "cell's_gap_eV": {"r²SCAN": 1.44, "HSE06": 2.57, "DD-PBE0": 3.51, "HISS": 3.5, "HSE06, relaxed": 2.64}, "calculated_static_permittivity_in_the_correction": 12.8, "charges": [{"charge": "+1", "starting_structures": "33", "it_is": "N bonded to an O", "bonds": ["O–N at 1.509 Å"], "its_anions": [{"atom": "O", "its_metals_(and_how_many_O_each_has)": "Ga at 1.93 Å (4 O)", "Bader_charge_e": -0.85}, {"atom": "N", "its_metals_(and_how_many_O_each_has)": "Ga at 1.96 Å (3 O), Zn at 1.97 Å (3 O), In at 2.14 Å (5 O)", "Bader_charge_e": -0.88}], "from_the_chosen_site_Å": 1.28, "film's_change": {"furthest_move": "O by 1.34 Å", "move_over_0.5_Å": "3 O and 2 Zn", "bonds_broken": "1 In–O and 2 Zn–O", "bonds_made": "1 In–O and 1 Zn–O"}, "atoms_within_3.5_Å_xyz": "O 0.53 0.53 -0.11; N -0.53 -0.53 0.11; Zn -1.66 0.26 1.52; Ga -1.64 -0.76 -1.49; Ga 2.38 0.00 -0.02; In 0.27 -2.42 0.70; O -1.72 2.11 0.73; O 2.23 -1.30 1.34; O -1.95 0.90 -2.24; Ga -1.81 2.33 -1.16; O -0.67 -1.57 -2.85; In 0.10 3.17 1.04; O 2.93 -0.48 -1.73; O 1.01 -3.07 -1.28; O -0.99 0.28 3.33", "its_own_atoms'_wavenumbers_cm⁻¹": [776, 634, 578, 454, 314, 205], "highest_filled_Kohn–Sham_level,_where_it's_over_the_valence_edge_and_lies_at_the_defect,_from_the_conduction_edge_eV": {"HSE06": -2.35, "DD-PBE0": -3.28, "HISS": -3.27, "HSE06, relaxed": -2.24}, "formation_energy_eV": {"r²SCAN": 5.13, "HSE06": 5.3, "DD-PBE0": 5.76, "HISS": 6.07, "HSE06, relaxed": 5.31}, "of_which_the_images'_correction_in_r²SCAN_eV": 0.09, "to_add_for_a_free_energy_eV": {"against": "1 bar of N₂ and 0.2 bar of O₂"}}, {"charge": "0", "starting_structures": "6, of which 1 shared their charge with a band, or had no bond to hold it", "its_anions": [{"atom": "N", "its_metals_(and_how_many_O_each_has)": "Ga at 1.88 Å (3 O), Zn at 1.90 Å (3 O), In at 2.10 Å (5 O)", "Bader_charge_e": -1.13, "spin": 0.78}], "atoms_with_at_least_0.1_of_the_hole's_spin": [{"atom": "N", "its_metals_(and_how_many_O_each_has)": "Ga at 1.88 Å (3 O), Zn at 1.90 Å (3 O), In at 2.10 Å (5 O)", "Bader_charge_e": -1.13, "spin": 0.78, "is_the_defect's_own_atom": true}], "from_the_chosen_site_Å": 0.12, "film's_change": {"furthest_move": "O by 0.08 Å"}, "atoms_within_3.5_Å_xyz": "N 0.00 0.00 0.00; Ga -0.80 -0.02 -1.69; Zn -0.66 1.13 1.38; In 1.36 -1.52 0.50; O -0.53 -2.70 0.50; O -0.99 1.68 -2.33; O -0.48 2.96 0.55; O 0.33 -0.71 -3.00; O -2.44 -0.90 -1.76; O 0.59 -1.77 2.74; O 2.10 -2.16 -1.46; O 2.32 2.43 -0.34; O 0.06 1.13 3.18; O -2.47 0.95 2.13; O 3.23 -0.30 1.11; Ga -0.73 3.16 -1.31", "formation_energy_eV": {"r²SCAN": 4.27, "HSE06": 4.35, "DD-PBE0": 4.36, "HISS": 4.4, "HSE06, relaxed": 4.35}}, {"charge": "−1", "starting_structures": "22", "it_is": "a nitride ion", "its_anions": [{"atom": "N", "its_metals_(and_how_many_O_each_has)": "Ga at 1.82 Å (3 O), Zn at 1.87 Å (3 O), In at 2.02 Å (5 O)", "Bader_charge_e": -1.51}], "from_the_chosen_site_Å": 0.2, "film's_change": {"furthest_move": "O by 0.15 Å"}, "atoms_within_3.5_Å_xyz": "N 0.00 0.00 0.00; Ga -0.96 -0.16 -1.53; Zn -0.82 0.90 1.42; In 1.04 -1.66 0.53; O -0.70 2.84 0.64; O -1.26 1.52 -2.26; O 0.06 -0.87 -2.97; O -0.73 -3.01 0.60; O 2.21 2.41 -0.25; O -2.65 -1.05 -1.68; O 1.86 -2.33 -1.44; O 3.06 -0.43 1.23; Ga -0.94 2.96 -1.22; O -0.17 0.97 3.26; O 0.31 -1.95 2.85; Ga 3.34 0.97 -0.06", "its_own_atoms'_wavenumbers_cm⁻¹": [751, 684, 271], "highest_filled_Kohn–Sham_level,_where_it's_over_the_valence_edge_and_lies_at_the_defect,_from_the_conduction_edge_eV": {"r²SCAN": -0.19, "HSE06": -1.03, "DD-PBE0": -1.93, "HISS": -1.77, "HSE06, relaxed": -1.08}, "formation_energy_eV": {"r²SCAN": 4.27, "HSE06": 4.07, "DD-PBE0": 3.7, "HISS": 3.88, "HSE06, relaxed": 4.02}, "of_which_the_images'_correction_in_r²SCAN_eV": 0.13, "to_add_for_a_free_energy_eV": {"against": "1 bar of N₂ and 0.2 bar of O₂", "100 °C": -0.06}}], "between_the_charges'_forms_in_r²SCAN_Å": {"+1 and 0": 1.4, "+1 and −1": 1.1, "0 and −1": 0.3}, "levels_from_the_conduction_edge_eV": {"(+1/−1)": {"r²SCAN": -0.43, "HSE06": -0.62, "DD-PBE0": -1.03, "HISS": -1.1, "HSE06, relaxed": -0.64}, "(+1/0)": {"r²SCAN": -0.86, "HSE06": -0.94, "DD-PBE0": -1.4, "HISS": -1.67, "HSE06, relaxed": -0.96}, "(0/−1)": {"r²SCAN": 0.0, "HSE06": -0.29, "DD-PBE0": -0.66, "HISS": -0.52, "HSE06, relaxed": -0.33}}, "those_levels_over_the_valence_edge_eV": {"(+1/−1)": {"r²SCAN": 1.01, "HSE06": 1.96, "DD-PBE0": 2.48, "HISS": 2.4, "HSE06, relaxed": 1.99}, "(+1/0)": {"r²SCAN": 0.58, "HSE06": 1.63, "DD-PBE0": 2.11, "HISS": 1.83, "HSE06, relaxed": 1.68}, "(0/−1)": {"r²SCAN": 1.44, "HSE06": 2.28, "DD-PBE0": 2.85, "HISS": 2.97, "HSE06, relaxed": 2.31}}, "correlation_energy_U,_the_second_electron's_level_less_the_first's_eV": {"r²SCAN": 0.85, "HSE06": 0.66, "DD-PBE0": 0.74, "HISS": 1.15, "HSE06, relaxed": 0.63}, "stablest_of_these_charges_at_the_conduction_edge,_before_any_hop": {"r²SCAN": "−1", "HSE06": "−1", "DD-PBE0": "−1", "HISS": "−1", "HSE06, relaxed": "−1"}, "those_methods_agree_on_it": true, "formation_energy_of_this_site's_bare_vacancy,_before_any_settling_elsewhere,_by_charge_eV": {"+2": {"r²SCAN": 5.02, "HSE06": 5.4, "DD-PBE0": 6.25, "HISS": 6.54, "HSE06, relaxed": 5.45}, "0": {"r²SCAN": 3.88, "HSE06": 3.75, "DD-PBE0": 3.81, "HISS": 4.2, "HSE06, relaxed": 3.74}}, "energy_of_filling_it_from_½N₂,_with_electrons_at_the_conduction_edge_eV": {"from charge 0 to −1": {"r²SCAN": 0.39, "HSE06": 0.32, "DD-PBE0": -0.11, "HISS": -0.31, "HSE06, relaxed": 0.28}, "from charge +2 to −1": {"r²SCAN": -0.76, "HSE06": -1.34, "DD-PBE0": -2.55, "HISS": -2.66, "HSE06, relaxed": -1.42}}, "notes": ["At charge −1, in r²SCAN, the highest filled level lies over the conduction edge or within 0.3 eV of it, so in a larger cell the band may take its electrons."], "note_on_the_runs": "A run of rough relaxations has up to four, with the time of all and the steps of the longest.", "run_times": ["rough r²SCAN relaxations of a search, in our DFT code, 30 runs (168 atoms): 90 to 2,647 s each on 4 vCPUs (AMD EPYC, Intel Xeon).", "relaxations with a learned potential, and not DFT, 2 runs (168 atoms): 5 to 6 s each on one shared H100.", "r²SCAN relaxation and single point, in our DFT code, 4 runs (168 atoms): 199 to 983 s each on 8 vCPUs (AMD EPYC, Intel Xeon).", "single points in HSE06, DD-PBE0, HISS, with the search for lower states, in our DFT code, 3 runs (168 atoms): 42 to 106 s each on one H100.", "HSE06 relaxation and single point, in our DFT code, 3 runs (168 atoms): 28 to 58 s each on one H100.", "r²SCAN force constants by finite differences, in our DFT code, 3 runs (168 atoms): 191 to 1,005 s each on 8 vCPUs (AMD EPYC, Intel Xeon).", "the molecule N₂ in each method, with its modes, in our DFT code (2 atoms): 189 s on 8 vCPUs (AMD EPYC).", "the molecule O₂ in each method, in our DFT code (2 atoms): 256 s on 8 vCPUs (AMD EPYC).", "rough r²SCAN relaxations of a search, in our DFT code (168 atoms): 52 s on 8 vCPUs (AMD EPYC).", "single points in HSE06, DD-PBE0, HISS, with the search for lower states, in our DFT code (168 atoms): 43 s on one H200.", "HSE06 relaxation and single point, in our DFT code (168 atoms): 27 s on one H200.", "single points in r²SCAN, HSE06, DD-PBE0, HISS, with the search for lower states, in our DFT code (168 atoms): 142 s on one H200.", "single points in HSE06, with the search for lower states, in our DFT code (168 atoms): 34 s on one H200."]}